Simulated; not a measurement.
{"formula": "Ba3Si2As4", "space_group": "C2/c", "property": "lattice thermal conductivity", "of": {"temperature_K": 300}, "method": {"name": "the phonons' Boltzmann equation with three-phonon, four-phonon and isotope scattering, and wave-like tunnelling between branches, on forces from r²SCAN+rVV10", "program": "The DFT code, phono3py 4.13 and FourPhonon 1.3, with our own scripts for the force constants", "known_error": "In our test of r²SCAN near 300 K on 44 crystals that are bonded in three dimensions, it lay typically 13% above single crystals' measured values and 50% above polycrystals', and one in ten was off by a factor of 2."}, "notes": ["The conductivity is a mean over directions, for the perfect lattice as it is at 0 K, whether or not that survives to this temperature.", "The force constants were fitted to the forces in 78 randomly displaced supercells, with Born charges found by perturbation theory with r²SCAN.", "The strongest bonds set the cubic forces' share, which says little of a loosely held atom.", "The carriers' medians are weighted by the heat that each mode carries, and that of the free path needn't be the product of the other two. These medians follow whichever modes still carry the heat, so more scattering can raise them.", "Branches are counted from the lowest at each wavevector.", "The phonons' mesh has 378 wavevectors, and a listed mode's share of the heat is that of all its equivalent wavevectors together. The modes nearest Γ also stand for the longer waves that the mesh misses, so their shares, and those of the lowest frequencies, depend on the mesh.", "Tunnelling between branches is in the conductivity, and is left out of the shares of the heat and of the medians.", "An element's sites are numbered in the order in which the structure lists them.", "Wavevectors q are in the reciprocal axes of the conventional cell. After ≡ comes the shortest equivalent one."], "caution": "The crystal's structure or ground state is in some doubt; see the notes after the results.", "structure": {"cell": {"a": 9.566, "b": 17.481, "c": 7.718, "beta": 122.58}, "sites": [["Ba", "4e", 0, 0.0565, 0.25], ["Ba", "4e", 0, 0.5659, 0.25], ["Ba", "4e", 0, 0.8097, 0.25], ["Si", "8f", 0.148, 0.3186, 0.3435], ["As", "8f", 0.2394, 0.4276, 0.2545], ["As", "8f", 0.2455, 0.198, 0.2945]], "relaxed_in": "r²SCAN+rVV10", "starting_structure": "a measured one from the Crystallography Open Database"}, "values": {"conductivity_W_per_m_K": 1.4, "conductivity_by_axis_W_per_m_K": {"a": 1.4, "b": 1.3, "c": 1.3}, "principal_conductivities_W_per_m_K": [1.3, 1.3, 1.6], "isotopically_pure_conductivity_W_per_m_K": 1.4, "conductivity_in_100_nm_grains_W_per_m_K": 1.0, "conductivity_by_axis_within_one_100_nm_grain_W_per_m_K": {"a": 1.1, "b": 0.9, "c": 0.97}, "frequency_below_which_heat_is_carried_in_100_nm_grains_cm-1": {"50%": 48, "90%": 103}, "percent_of_heat_by_the_lowest_three_branches_in_100_nm_grains": 49, "lattice_thermal_diffusivity_mm2_per_s": 1.1, "isochoric_heat_capacity_MJ_per_m3_K": 1.28, "heat_carriers": {"median_free_path_nm": 21, "median_speed_km_per_s": 1.8, "median_lifetime_ps": 9.8, "percent_of_heat_capacity_that_carries_half_the_heat": 0.83}, "frequency_below_which_heat_is_carried_cm-1": {"50%": 33, "90%": 95}, "percent_of_heat_by_frequency_cm-1": {"0 to 20": 20, "20 to 40": 38, "40 to 60": 15, "60 to 80": 12, "80 to 100": 7, "100 to 120": 4, "120 to 140": 2, "over 140": 3}, "percent_of_heat_by_branch": {"1": 26, "2": 19, "3": 16, "4": 2, "5": 4, "6": 3, "7 to 54": 30}, "modes_that_carry_the_most_heat": [{"branch": 2, "at": "q = (0, 0, 1/9)", "equivalent_wavevectors": 2, "frequency_cm-1": 11, "speed_km_per_s": 1.9, "lifetime_ps": 180, "percent_of_heat": 3.5}, {"branch": 3, "at": "q = (0, 1/3, 0)", "equivalent_wavevectors": 2, "frequency_cm-1": 26, "speed_km_per_s": 4.0, "lifetime_ps": 30, "percent_of_heat": 3.3}, {"branch": 1, "at": "q = (0, 0, 1/9)", "equivalent_wavevectors": 2, "frequency_cm-1": 11, "speed_km_per_s": 1.8, "lifetime_ps": 160, "percent_of_heat": 2.8}, {"branch": 1, "at": "q = (1/7, 1/3, 0)", "equivalent_wavevectors": 4, "frequency_cm-1": 18, "speed_km_per_s": 2.1, "lifetime_ps": 58, "percent_of_heat": 2.7}, {"branch": 3, "at": "q = (1/7, 0, −1/9)", "equivalent_wavevectors": 2, "frequency_cm-1": 21, "speed_km_per_s": 3.8, "lifetime_ps": 29, "percent_of_heat": 2.3}, {"branch": 3, "at": "q = (0, 1/3, 1/9)", "equivalent_wavevectors": 4, "frequency_cm-1": 31, "speed_km_per_s": 3.5, "lifetime_ps": 18, "percent_of_heat": 2.3}, {"branch": 1, "at": "q = (1/7, 1/3, −1/9)", "equivalent_wavevectors": 4, "frequency_cm-1": 17, "speed_km_per_s": 1.9, "lifetime_ps": 54, "percent_of_heat": 2.1}, {"branch": 1, "at": "q = (0, 1/3, 0)", "equivalent_wavevectors": 2, "frequency_cm-1": 12, "speed_km_per_s": 1.8, "lifetime_ps": 91, "percent_of_heat": 2.1}], "heat_capacity_weighted_anharmonic_linewidth_percent_of_frequency": 1.7, "cubic_forces_at_classical_thermal_displacements_percent_of_harmonic": 20, "four_phonon_percent_of_heat_carrying_phonons_scattering": 13, "tunnelling_percent_of_conductivity": 11}, "ground_state": {"method": "r²SCAN+rVV10", "program": "dft", "energy_above_hull_meV_per_atom": 0, "magnetic_order": "none"}, "notes_on_the_results": {"notes": ["The direction of the lowest principal value lies 23° from c.", "The conductivity would be 17% higher without four-phonon scattering, and unchanged in the relaxation-time approximation.", "Our own correction for the longest sound waves, which phono3py's mesh samples poorly, gives 13% of the conductivity.", "The grains' walls are taken to scatter every phonon. The conductivity in grains includes 0.15 W/(m K) of tunnelling, which was calculated again with the walls' scattering added to the modes' widths. The values by axis within one grain include tunnelling.", "Tunnelling isn't calculated again for the mean values without four-phonon scattering and with one isotope of each element, but is held at 0.15 W/(m K).", "By the fitted force constants, the lowest optical mode at Γ is 40 cm⁻¹, with 66% of its kinetic energy on Ba (43% on Ba3 and 15% on Ba2) and 31% on As (19% on As2 and 12% on As1); and the lowest mode of the waves that double the cell, at the zone-boundary point q = (1, 0, 0) ≡ (0, 1, 0), is 30 cm⁻¹, with 72% of its kinetic energy on Ba (26% on Ba2 and 23% on Ba3) and 26% on As (22% on As1). Under 40 cm⁻¹ the fit can be off by tens of cm⁻¹, and can hide a weak instability. A mode can be low because its atoms are heavy, so these shares needn't show which atom is held most loosely.", "A separate calculation of its harmonic spectrum, by frozen waves, found no imaginary mode at its own wavevectors.", "The remaining notes are on the crystal's structure and ground state.", "At its size, the gap in r²SCAN+rVV10 is typically 20 to 40% too narrow, by our tests, and can be under half the real one."]}, "run_times": {"this_property": ["Drawing of randomly displaced supercells: 2 s on 4 vCPUs (Intel Xeon).", "r²SCAN+rVV10 single point, 8 runs: from 3 s (90 atoms, 4 k-points) to 4 s (90 atoms, 12 k-points) on one H100 GPU, summing to 28 s.", "r²SCAN+rVV10 single point, 35 runs: from 8 s (54 atoms, 4 k-points) to 86 s (90 atoms, 12 k-points) on 16 vCPUs, summing to 14 min.", "r²SCAN+rVV10 single point, 39 runs: from 24 s (54 atoms, 4 k-points) to 4.5 min (90 atoms, 4 k-points) on 4 vCPUs, summing to 51 min.", "r²SCAN DFPT permittivity and Born charges with their ground state (18 atoms, 48 k-points, further k-points of its own for the field's response): 7 s on one H100 GPU.", "phono3py and FourPhonon, phonon Boltzmann transport with three-phonon scattering and randomly sampled four-phonon processes, after a fit of force constants to given forces (18 atoms, 378 three-phonon q-points): 10 min on 16 vCPUs (AMD EPYC).", "Together these used 9.7 vCPU-hours and 35 s of an H100."]}}